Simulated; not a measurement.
{"subject": "Segregation of Cu to the coincidence interface of Ru(0001) with Si-terminated 3C-SiC(111)", "series": ["Guests at the coincidence interface of Ru(0001) with Si-terminated 3C-SiC(111), in which the guest changes", "Cu at the interfaces of Ru (hcp), in which the other material or the faces that meet changes"], "method": "Plane-wave PAW r²SCAN, at a cutoff of 450 eV, with no spin–orbit coupling, zero-point energy or entropy. The periodic cell has 156 sites and one guest for every 0.76 nm² of the interface, 9.4 Å from its images. Its size is fixed, and its second interface, whose atoms are held, is 14.8 Å away across the Ru. The learned potential PET-MAD proposed forms at the interface from 19 starts. r²SCAN relaxed 4 of those forms, mostly the likeliest to be lowest. The perfect crystal, in a cell of 96 sites, was searched likewise. The starts had the guest both on sites and in holes, and an atom that it replaces goes to the perfect crystal. A guest beside a vacancy wasn't tried, and a large one may lie lower there. Nor was it tried on the sites of the SiC or inside that, where it may lie lower. Relaxations ran to 0.015 eV/Å, looser than the program's default, on 6 k-points with a Gaussian smearing of 0.25 eV. Each energy is a single point on 31 k-points, at a smearing of 0.15 eV, with a search for lower electronic states, extrapolated to no smearing. In those the program solves a few k-points and interpolates to the rest, which isn't its default, and the search's trials take a coarser mesh. The other cells' meshes are about as dense. The other methods are such single points on r²SCAN's lowest structures, scaled to their own volume of Ru: PBEsol (390 eV, lengths × 0.9954) and RPBE (390 eV, lengths × 1.0116). Neighbours are an element's atoms up to 1.25 times as far as its nearest. A segregation energy is a form's energy less that of the guest's lowest form in the perfect crystal, so a negative one means that the interface binds it. Whether the guest would dissolve or precipitate isn't tested.", "known_errors": "In our tests on 6 cases at interfaces, twice the area moved the lowest segregation energy by 0.04 eV on average (8% of the mean size, and at most 0.11 eV), and the change in the work of separation by 0.07 eV on average (8% of the mean size, and at most 0.18 eV). Harder searches on other potentials found a form over 0.05 eV lower, in the bulk or at the interface, in none of 20 random cases, and on the faces in 4 of 20. None of those tests had a compound wire or SiO2. ", "lab_check": "Too few measurements could be compared to pass or fail our segregation energies at interfaces. Against the only one, a loosely measured enthalpy at Al's interface with Al₂O₃, r²SCAN bound the guest too weakly, by 57% of the measured size.", "clean_interface": {"method": "r²SCAN", "surface_cells_of_wire_and_partner": [4, 3], "angle_between_their_shortest_lattice_vectors_deg": 30.0, "wire_strain_percent": 0, "partner_principal_strains_percent": [1.4, 1.4], "wire_thickness_A": 14.8, "partner_thickness_A": 10.3, "wire_atoms_in_a_full_layer": 12, "wire_atoms_added_at_the_interface": 0, "wires_outer_layers": [{"atoms": 12, "spacing_from_the_partners_first_layer_A": 2.27}], "pairs_across_the_interface": {"Ru-C": {"shortest_A": 2.71}, "Ru-Si": {"shortest_A": 2.44, "within_3.08_A": {"pairs_per_nm2": 23.7, "mean_A": 2.65}}}, "work_of_separation_J_m2": 4.11, "work_of_parting_one_layer_within_the_wire_J_m2": 5.15, "found_by": "learned potentials' searches over translations and the number of the wire's atoms, with the lowest forms relaxed in r²SCAN. The orientation and termination were chosen, and the interface was kept sharp."}, "in_the_perfect_crystal": [{"form": "in place of Ru", "r²SCAN": {"site_without_the_guest": {"neighbours": "12 Ru at a mean 2.67 Å", "Voronoi_volume_A3": 13.5}, "guest_to_neighbours_A": {"Ru": [2.65, 2.65, 2.65, 2.65, 2.65, 2.65, 2.71, 2.71, 2.71, 2.71, 2.71, 2.71]}, "guest_Voronoi_volume_A3": 13.6, "largest_move_of_the_host_A": 0.02, "guest_Bader_charge_e": 0.07, "guest_Hirshfeld_moment_muB": 0.0}, "PBEsol": {"guest_Hirshfeld_moment_muB": 0.0}, "RPBE": {"guest_Hirshfeld_moment_muB": 0.0}}], "at_the_interface": [{"form": "in place of Ru, 1.2 Å from the plane", "such_places_per_nm2": 11.84, "r²SCAN": {"site_without_the_guest": {"neighbours": "1 Si at a mean 2.44 Å and 9 Ru at a mean 2.67 Å", "Voronoi_volume_A3": 14.2}, "guest_to_neighbours_A": {"Si": [2.4], "Ru": [2.63, 2.64, 2.66, 2.67, 2.7, 2.72, 2.72, 2.74, 2.74], "C": [3.29, 3.3, 3.88, 3.88]}, "guest_Voronoi_volume_A3": 14.3, "largest_move_of_the_host_A": 0.11, "guest_Bader_charge_e": -0.05, "guest_Hirshfeld_moment_muB": 0.0}, "PBEsol": {"guest_Hirshfeld_moment_muB": 0.0}, "RPBE": {"guest_Hirshfeld_moment_muB": 0.0}}, {"form": "in place of Ru, 1.0 Å from the plane (the roomiest site)", "such_places_per_nm2": 3.95, "r²SCAN": {"site_without_the_guest": {"neighbours": "9 Ru at a mean 2.70 Å, 1 C at a mean 2.71 Å and 3 Si at a mean 2.86 Å", "Voronoi_volume_A3": 14.3}, "guest_to_neighbours_A": {"Ru": [2.64, 2.64, 2.64, 2.69, 2.69, 2.69, 2.74, 2.74, 2.74], "C": [2.81], "Si": [2.88, 2.88, 2.89]}, "guest_Voronoi_volume_A3": 14.4, "largest_move_of_the_host_A": 0.07, "guest_Bader_charge_e": 0.13, "guest_Hirshfeld_moment_muB": 0.0}}, {"form": "in place of Ru, 3.2 Å from the plane (the tightest site)", "such_places_per_nm2": 3.95, "r²SCAN": {"site_without_the_guest": {"neighbours": "12 Ru at a mean 2.66 Å", "Voronoi_volume_A3": 13.2}, "guest_to_neighbours_A": {"Ru": [2.59, 2.59, 2.59, 2.6, 2.6, 2.6, 2.69, 2.69, 2.69, 2.72, 2.72, 2.72]}, "guest_Voronoi_volume_A3": 13.1, "largest_move_of_the_host_A": 0.07, "guest_Bader_charge_e": 0.08, "guest_Hirshfeld_moment_muB": 0.0}}, {"form": "in place of Ru, 3.2 Å from the plane", "such_places_per_nm2": 11.84, "r²SCAN": {"site_without_the_guest": {"neighbours": "12 Ru at a mean 2.66 Å", "Voronoi_volume_A3": 13.4}, "guest_to_neighbours_A": {"Ru": [2.55, 2.61, 2.61, 2.64, 2.64, 2.65, 2.66, 2.7, 2.7, 2.75, 2.76, 2.78]}, "guest_Voronoi_volume_A3": 13.4, "guest_Hirshfeld_moment_muB": 0.0}}], "cohesion": {"method": "The cell is parted between its two materials by 13 Å of vacuum, with a dipole correction, and relaxed. The change in the work of separation is the guest's energy on the faces less that in its lowest form at the interface (Rice and Wang's measure), so a positive one strengthens it and a negative one embrittles it. This is ideal brittle parting, with no plasticity, and it matters only as far as the guest gathers there. r²SCAN relaxed 4 of the potential's forms on the faces. The two materials stay joined at the cell's second interface.", "lab_check": "This sort missed its lab check, of the sign of a guest's effect on adhesion. With the guest in the lowest form that counted on either face, r²SCAN (in some cases r²SCAN+rVV10) had the right sign in 12 of 13 cases where it lowers a measured adhesion, and in 6 of 11 where it raises one (3 of 11 before we found values on oxides' faces unsound, and stopped counting them). With the guest kept on the wire's face those were 9 of 13 and 9 of 11. Most of the measurements are loose, and a bare face can be far more reactive than a real one.", "doubts": ["Some of these results are doubtful; see the notes after them."], "with_the_guest_on_the_face_of_the_wire": {"form": "in place of Ru, in the outermost plane of the face of Ru", "r²SCAN": {"site_without_the_guest": {"neighbours": "9 Ru at a mean 2.66 Å"}, "guest_to_neighbours_A": {"Ru": [2.66, 2.66, 2.66, 2.72, 2.72, 2.72, 2.72, 2.72, 2.72]}, "largest_move_of_the_host_A": 0.04, "guest_Bader_charge_e": 0.02, "guest_Hirshfeld_moment_muB": 0.0, "change_in_work_function_eV": -0.03}, "PBEsol": {"guest_Hirshfeld_moment_muB": 0.0}, "RPBE": {"guest_Hirshfeld_moment_muB": 0.0}, "change_in_work_of_separation_eV_per_guest": {"r²SCAN": -0.19, "PBEsol": -0.18, "RPBE": -0.24}, "at_this_coverage": {"r²SCAN": {"J_m2": -0.04, "percent_of_the_clean_work": -1.0}}}, "with_the_guest_on_the_face_of_the_other_material": {"form": "added, 1.7 Å beyond the outermost plane of the face of SiC", "r²SCAN": {"guest_to_neighbours_A": {"Si": [2.42, 2.42, 2.42], "C": [2.99, 2.99, 2.99]}, "largest_move_of_the_host_A": 0.08, "guest_Bader_charge_e": -0.12, "guest_Hirshfeld_moment_muB": 0.47, "change_in_work_function_eV": -0.41}, "PBEsol": {"guest_Hirshfeld_moment_muB": 0.47}, "RPBE": {"guest_Hirshfeld_moment_muB": 0.46}, "change_in_work_of_separation_eV_per_guest": {"r²SCAN": 0.18, "PBEsol": -0.06, "RPBE": -0.25}, "at_this_coverage": {"r²SCAN": {"J_m2": 0.04, "percent_of_the_clean_work": 0.9}}}, "notes_on_the_results": {"doubts": ["In r²SCAN, PBEsol and RPBE, on the faces, the cell without the guest is magnetic, and the guest can change its moments."]}}, "structure": {"about": "The lowest form at the interface, relaxed in r²SCAN, in Å, from the guest outwards. The interface is normal to z.", "cell": [[8.113, 4.684, 0.0], [-8.113, 4.684, 0.0], [0.0, 0.0, 25.065]], "atoms": "Cu 0.00 0.00 0.00; Si 0.43 -0.76 2.24; Ru 0.01 -1.54 -2.13; Ru -1.35 0.80 -2.12; Ru 1.34 0.80 -2.16; Ru 1.34 -2.30 0.18; Ru 1.32 2.35 -0.07; Ru 2.72 0.07 -0.07; Ru -2.72 0.06 -0.08; Ru -1.39 -2.35 -0.07; Ru -1.37 2.37 0.09; Si 0.50 2.35 2.23; Si -2.30 0.74 2.23; C -1.35 -0.78 2.90; C 1.33 0.77 2.92; Ru 2.66 -1.55 -2.11; Ru -0.02 3.12 -2.11; Ru -2.71 -1.55 -2.11; C -1.36 2.35 2.77; C 1.35 -2.36 2.77; Si 3.11 0.73 2.22; Si -2.21 -2.35 2.23; Ru -0.02 0.02 -4.23; Si 3.22 -2.35 2.24; Si 0.40 -3.96 2.24; Ru 1.33 -3.86 -2.11; Ru 0.00 -4.63 -0.07; Ru 4.04 0.81 -2.12; Ru 4.01 -2.32 -0.07; Ru -1.36 -3.88 -2.14; Ru -4.07 0.81 -2.14; Ru -4.06 -2.31 0.09; Ru 1.34 -2.32 -4.24; Ru -1.35 -2.32 -4.24; Si -1.36 -0.78 4.78; Ru -2.71 0.02 -4.24; Ru 2.70 0.01 -4.25; Si 1.34 0.78 4.79; Ru -1.36 2.35 -4.24; Ru 1.35 2.37 -4.25; C 4.05 -0.78 2.93; C 1.35 3.90 2.94; C -4.06 0.78 2.95; Ru -5.40 -0.01 -0.07; Ru 5.42 -0.01 -0.08; C 4.05 2.34 2.77; Si -1.36 2.35 4.73; Si 1.35 -2.34 4.74; C -0.47 0.80 5.39; Si -4.99 -0.72 2.23; C 2.24 -0.79 5.39; C -0.45 -2.34 5.39; Ru -5.41 -1.54 -2.12; Ru 5.41 -1.54 -2.12; Si 5.82 -0.72 2.23; C 2.26 2.34 5.39; Ru 4.05 -2.32 -4.23; C -3.17 -0.79 5.39; Ru -0.01 -4.68 -4.23; Ru -4.07 -2.32 -4.23; Si 4.05 -0.78 4.80; Si 1.34 3.90 4.80; Si -4.06 0.78 4.80; Ru 1.34 0.80 -6.37; Ru -0.01 -1.55 -6.39; Ru -1.37 0.79 -6.39; Si 4.05 2.35 4.73; C -0.47 3.89 5.40; C -3.15 2.35 5.40; Ru 5.39 0.02 -4.23; Ru -5.43 0.02 -4.23; Ru 2.70 -1.55 -6.38; Ru -2.71 -1.55 -6.37; Ru -0.01 3.14 -6.37; Si -0.47 0.80 7.29; C 4.94 0.80 5.40; C 6.75 0.78 2.95; Ru -1.36 -3.89 -6.37; Ru -4.07 0.80 -6.37; Ru 1.34 -3.89 -6.39; Ru 4.05 0.79 -6.39; Si 2.24 -0.78 7.29; Si -0.45 -2.33 7.29; C 0.43 -0.76 7.90; Si 2.25 2.35 7.29; Si -3.17 -0.78 7.29; C -5.87 0.79 5.40; C 0.46 2.35 7.90; C -2.28 0.77 7.90; Si -0.47 3.90 7.29; Si -3.16 2.35 7.29; Si 6.75 0.78 4.80; Ru 5.40 -1.54 -6.39; Ru -0.01 0.01 -8.51; Ru -5.42 -1.54 -6.39; C 3.13 0.77 7.91; C -2.25 -2.34 7.90; C 3.16 -2.34 7.91; C 0.43 -3.91 7.90; Si 4.94 0.80 7.29; Ru 1.34 -2.33 -8.52; Ru -1.36 2.35 -8.52; Ru 2.69 0.02 -8.53; Ru -1.36 -2.33 -8.53; Ru 1.34 2.35 -8.53; Ru -2.71 0.02 -8.53; C -4.98 -0.76 7.90; Si -5.88 0.80 7.29; Ru -4.07 -2.33 -8.51; Ru 4.04 -2.33 -8.53; Ru -0.01 -4.67 -8.53; Si 0.44 -0.78 9.81; C 5.84 -0.76 7.91; Ru 5.40 0.01 -8.53; Si 0.43 2.36 9.81; Si -2.26 0.80 9.81; Ru -5.42 0.01 -8.53; Si 3.15 0.80 9.81; Si -2.28 -2.33 9.81; Si 3.13 -2.33 9.81; Si 0.44 -3.88 9.81; C -1.37 -0.77 10.46; C 1.34 0.79 10.49; C 1.34 -2.33 10.28; C -1.37 2.35 10.28; Ru 1.34 0.79 -10.66; Ru -0.02 -1.54 -10.66; Ru -1.36 0.78 -10.66; Si -4.97 -0.78 9.81; Ru 2.70 -1.54 -10.66; Ru -2.71 -1.54 -10.66; Ru 0.00 3.14 -10.66; C 4.04 -0.77 10.46; C -1.37 -3.89 10.49; C -4.07 0.79 10.49; C -4.07 -2.33 10.28; Ru -1.36 -3.89 -10.65; Ru 4.05 0.78 -10.66; Ru 1.34 -3.90 -10.66; Ru -4.07 0.79 -10.65; Si 5.85 -0.78 9.81; Ru 5.39 -1.54 -10.66; Ru -5.43 -1.54 -10.66; Ru -0.01 0.00 12.32; C -6.77 -0.77 10.46; Ru 2.70 0.01 12.32; Ru -1.37 -2.33 12.32; Ru 1.33 2.36 12.32; Ru -2.71 0.01 12.32; Ru 1.34 -2.33 12.38; Ru -1.37 2.35 12.38; Ru 4.04 -2.33 12.32; Ru -0.01 -4.67 12.32; Ru -4.07 -2.33 12.38; Ru 5.40 0.00 12.32; Ru -5.42 0.00 12.32"}, "run_times": ["relaxations with the learned potential PET-MAD, which propose the guest's sites, 3 runs (96 to 156 atoms): 196 to 236 s each on 16 vCPUs (AMD EPYC).", "r²SCAN relaxation, 9 runs (96 to 156 atoms): 79 to 604 s each on 8 vCPUs (AMD EPYC, Intel Xeon).", "r²SCAN single point, with a search for lower electronic states, in the DFT code, 2 runs (96 atoms): 659 to 863 s each on 8 vCPUs (AMD EPYC).", "PBEsol stresses of the perfect crystal, for its lattice, in the DFT code (2 atoms): 13 s on 16 vCPUs (AMD EPYC).", "PBEsol single point, with a search for lower electronic states, in the DFT code, 2 runs (96 atoms): 377 to 472 s each on 8 vCPUs (AMD EPYC, Intel Xeon).", "RPBE stresses of the perfect crystal, for its lattice, in the DFT code (2 atoms): 13 s on 16 vCPUs (AMD EPYC).", "RPBE single point, with a search for lower electronic states, in the DFT code, 2 runs (96 atoms): 478 to 552 s each on 8 vCPUs (AMD EPYC).", "r²SCAN single point, with a search for lower electronic states, in the DFT code, 5 runs (156 atoms): 869 to 1,238 s each on 16 vCPUs (AMD EPYC).", "PBEsol single point, with a search for lower electronic states, in the DFT code, 2 runs (156 atoms): 398 to 613 s each on 16 vCPUs (AMD EPYC, Intel Xeon).", "RPBE single point, with a search for lower electronic states, in the DFT code, 2 runs (156 atoms): 496 to 522 s each on 16 vCPUs (AMD EPYC).", "r²SCAN relaxation, 4 runs (156 atoms): 26 to 30 s each on one H200.", "r²SCAN relaxation, 2 runs (157 atoms): 1,476 to 2,760 s each on 16 vCPUs (AMD EPYC, Intel Xeon).", "r²SCAN single point, with a search for lower electronic states, in the DFT code, 2 runs (156 atoms): 85 to 143 s each on one H200.", "r²SCAN single point, with a search for lower electronic states, in the DFT code (157 atoms): 1,772 s on 32 vCPUs (AMD EPYC).", "PBEsol single point, with a search for lower electronic states, in the DFT code, 2 runs (156 atoms): 62 to 67 s each on one H200.", "RPBE single point, with a search for lower electronic states, in the DFT code, 2 runs (156 atoms): 55 to 71 s each on one H200.", "PBEsol single point, with a search for lower electronic states, in the DFT code (157 atoms): 1,317 s on 32 vCPUs (AMD EPYC 9755).", "RPBE single point, with a search for lower electronic states, in the DFT code (157 atoms): 1,083 s on 32 vCPUs (Intel Xeon)."]}